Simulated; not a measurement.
{"fragment": "CH3CH2OH", "formula": "C2H6O", "covered_by": "(Cp)*, 4 in the cell, or 2.3 a nm²", "abbreviations": {"Cp": "cyclopentadienyl, C5H5"}, "face": "Mo(110)", "about": "Part of a network of reactions for the thermal atomic layer deposition of Mo on itself. The slab was cut from the crystal at rev-vdW-DF2's lattice (a = 3.149 Å), and is 6.7 Å thick, with its lowest 50% of atoms held. In rev-vdW-DF2's tests of this slab with Cl, CO and an adatom, a finer k-mesh than the energies' moved an energy of adsorption by up to 0.03 eV (1.5%), a wider cell (where the site was the same) by 0.02 eV (0.8%), and more held layers by 0.02 eV (0.9%), where the percentages are of those energies' mean size. ", "method": "Plane-wave PAW DFT in our DFT code. rev-vdW-DF2 made the structures and vibrations, from starts that learned potentials proposed, and r²SCAN+rVV10, optB88-vdW and RPBE are single points on those structures. optB88-vdW is close kin to rev-vdW-DF2, so their agreement shows little. RPBE has no dispersion, so it binds large fragments too weakly, to the slab and to each other. A star marks what is adsorbed. Energies are electronic, with no zero-point energy unless they say so. PET-MAD ran with D3 dispersion. The slab is Mo100, with its lowest 50 atoms held, in a cell of 1.75 nm² by 25 Å, with a dipole correction. Its k-mesh is 2×2 shifted for structures and 3×3 for energies, which are extrapolated from a Gaussian smearing of 0.2 eV. Each energy had a search for lower electronic states. rev-vdW-DF2's also tested for a magnet, and the other methods have spin only where it found one. In a bond or a structure the slab's atoms are marked (s) and the layer's (l), and z is from the slab's highest atom under the layer alone. Atoms count as bonded within 1.22 times the sum of their covalent radii plus 0.1 Å, and hollows of different stacking aren't told apart. Wavenumbers are with the slab held still, so by the reduced mass the stretch of a bond to one of its atoms is too low, by up to about half where that atom is much the lighter. The layer is held still too, so the stretch of a heavy atom's bond to one of its light atoms can be several times too low. The layer's copies are spectators, and whatever the equation names is added to them. Every structure has that same count, which stay whole on the slab but are arranged anew, and its energy is taken against the layer alone, as its own search arranged it, which needn't be the lowest way. What is added can squeeze the spectators into the rest of a small cell, which can cost more than on a wide face at this coverage. Only a metal atom that is added, bare or in a complex, may bond to spectators, and not if one of its ligands is their like. Any other bond to one counts as another species, and so as another step. Whether such a layer would form, or last at a process's temperature, isn't tested here.", "the_layer_alone_in_rev-vdW-DF2": {"copies_by_their_bonds": {"C to 1 Mo; C to 2 Mo (×4)": 4}}, "known_errors": ["Against 9 binding energies of H, O and small molecules on Ru, Rh and Ir, derived from measurements, the mean absolute error was 0.33 eV (29% of the mean size) in rev-vdW-DF2, 0.49 (43%) in r²SCAN+rVV10, 0.33 (29%) in optB88-vdW and 0.29 (25%) in RPBE. In rev-vdW-DF2, all of them were too strong. RPBE's error is mostly that of NH₃ and two alkanes, which it binds too weakly or not at all. In rev-vdW-DF2, 7 differences between them of over 0.2 eV (0.61 on average) were 25% off, and 100% had the right sign. So rev-vdW-DF2 missed our pass mark (0.2 eV and 25%, with differences under 50% off and 85% right in sign). Trends between faces are barely tested. No measured case had a halogen, a precursor or a large ligand, or was on Mo or a compound.", "That check is of clean faces. Among spectators only two values were checked, water's binding among O on Ru and CO's barrier to burning among O on Rh (with 0.44 of a layer, against the measured 0.5), and the mean absolute error was 0.18 eV (20% of the mean size) in rev-vdW-DF2, 0.33 (37%) in r²SCAN+rVV10, 0.18 (21%) in optB88-vdW and 0.27 (30%) in RPBE. These are too few for a pass.", "A lower arrangement may exist. A fragment that is no step's reactant has seldom had such a start.", "Of 161 random states and tops on covered faces, a search twice as long from another seed found one lower by over 0.1 eV for 29 (18%), by 1.12 eV at most, and only a higher one for 25. It found one for 1 of the 2 that had none.", "In 14 random cases with no spin in the narrower cells, VASP's r²SCAN+rVV10 gave the saddles' heights over their two ends within 0.008 eV of this program's on average (1.0% of their mean size), and 0.04 eV at worst."], "search": "The learned potential PET-MAD relaxed 73 starts, and then 32 changes to the lowest. Another learned potential relaxed the lowest again. DFT relaxed 4 of the proposed structures.", "reaction": "CH3CH2OH(g) → CH3CH2OH*", "its_energy_eV": {"covered": {"rev-vdW-DF2": -0.77, "r²SCAN+rVV10": -0.9, "optB88-vdW": -0.88, "RPBE": 0.36, "range": "1.26 eV, 173% of their mean size (0.13 eV without RPBE)", "signs": "differ, but only by RPBE's"}, "clean": {"rev-vdW-DF2": -0.92, "r²SCAN+rVV10": -1.08, "optB88-vdW": -0.96, "RPBE": -0.14}}, "rise_from_the_clean_face_eV": {"rev-vdW-DF2": 0.15, "r²SCAN+rVV10": 0.18, "optB88-vdW": 0.08, "RPBE": 0.5, "range": "0.42 eV, 185% of their mean size (0.10 eV without RPBE)", "signs": "agree"}, "in_rev-vdW-DF2": {"bonded": "O to 1 Mo", "bonded_on_the_clean_face": "O to 2 Mo", "bonds_to_the_slab_Å": {"O8–Mo(s)": [2.4]}, "own_bonds_Å": {"C1–H2": 1.1, "C1–H3": 1.11, "C1–H4": 1.1, "C1–C5": 1.51, "C5–H6": 1.11, "C5–H7": 1.1, "C5–O8": 1.45, "O8–H9": 1.0}, "bader_charge_e": -0.11, "bader_charges_e": {"C1": 0.03, "H2": 0.01, "H3": -0.01, "H4": 0.01, "C5": 0.45, "H6": -0.01, "H7": 0.01, "O8": -1.09, "H9": 0.51}, "work_function_eV": {"the_layer_alone": 3.47, "with_it": 3.42}, "wavenumbers_cm-1": "60 95 112 125 162 198 276 405 545 792 843 1007 1036 1125 1207 1253 1345 1380 1418 1422 1437 2809 2884 2937 2981 3018 3152", "to_the_nearest_spectators_Å": ["H3–H(l) 2.17", "H6–H(l) 2.20", "O8–H(l) 2.45"], "structure_Å": "C1 0.00 0.00 3.53; H2 0.57 -0.66 4.21; H3 0.62 0.17 2.63; H4 -0.18 0.96 4.04; C5 -1.30 -0.66 3.14; H6 -1.09 -1.58 2.55; H7 -1.89 -0.94 4.02; O8 -2.08 0.25 2.33; H9 -2.93 -0.20 2.07; Mo(s) -1.91 0.45 -0.05; H(l) 1.70 2.05 2.50; H(l) -2.99 -2.70 2.56; H(l) -3.45 2.28 2.45"}, "notes": ["Some of the clean face's values are from a cell of another width."], "run_times": ["a search for a fragment's layers with the learned potential PET-MAD (190 atoms): 2,971 s on 16 vCPUs (AMD EPYC).", "anneals by molecular dynamics, and relaxations with a learned potential, and not DFT (140 atoms): 164 s on one shared H100.", "relaxations with a learned potential, and not DFT, 2 runs (140 to 149 atoms): 1 to 2 s each on one shared H100.", "rev-vdW-DF2 relaxation of a slab in our DFT code, 8 runs (140 to 149 atoms): 162 to 1,313 s each on 16 vCPUs (AMD EPYC, Intel Xeon).", "rev-vdW-DF2 single point on a slab in our DFT code, with a search for lower electronic states, 3 runs (140 to 149 atoms): 88 to 760 s each on 16 vCPUs (AMD EPYC).", "a search for a fragment's poses with the learned potential PET-MAD (109 atoms): 485 s on 16 vCPUs (AMD EPYC).", "a search for a fragment's poses among spectators with the learned potential PET-MAD (149 atoms): 546 s on 16 vCPUs (AMD EPYC).", "r²SCAN+rVV10 single point on a slab in our DFT code, with a search for lower electronic states, 2 runs (140 to 149 atoms): 330 to 488 s each on 16 vCPUs (AMD EPYC, Intel Xeon).", "optB88-vdW single point on a slab in our DFT code, with a search for lower electronic states, 2 runs (140 to 149 atoms): 108 to 182 s each on 16 vCPUs (AMD EPYC, Intel Xeon).", "RPBE single point on a slab in our DFT code, with a search for lower electronic states, 2 runs (140 to 149 atoms): 78 to 131 s each on 16 vCPUs (AMD EPYC).", "rev-vdW-DF2 force constants of an adsorbate by finite differences in our DFT code, 2 runs (149 atoms): 1,233 to 2,354 s each on 16 vCPUs (Intel Xeon)."]}